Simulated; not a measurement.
{"formula": "Bi6TeO12", "space_group": "R-3", "property": "Seebeck coefficient against doping and temperature", "of": {"carriers": "electrons"}, "method": {"name": "Boltzmann equation at a constant relaxation time, on HSE06's bands with spin–orbit coupling, as our own script fitted them to its levels and r²SCAN's", "program": "The DFT code and BoltzTraP2 26.3.1"}, "notes": ["BoltzTraP2 interpolated the bands from 217 k-points that symmetry leaves distinct, and misses further points near the edges by about 1 meV.", "Each mass is that of one parabolic band with as many electrons and the same conductivity or Seebeck coefficient.", "The values without an axis are for grains of all orientations side by side.", "While one sign of carrier conducts, the coefficient depends on how the relaxation time changes with energy, and not on its length. The second set of values has scattering in proportion to the density of states, which in doped crystals missed measurements by more, nearly always falling short, and sometimes had the wrong sign.", "The highest power factor is sought among the dopings of 10¹⁷ to 10²¹ per cm³ that give the coefficient the carriers' own sign, and leave the Fermi level within 0.5 eV of the gap.", "Doping only moves the Fermi level in the static crystal's bands, which is crude at 10²¹ per cm³. Phonon drag and polarons are left out, and whether the crystal can be so doped or so heated isn't calculated.", "The remaining notes are on the crystal's structure and ground state.", "With spin–orbit coupling a gap in r²SCAN is usually too narrow, so it needn't be nearer the real one than the gap without."], "caution": "Some of these results are doubtful; see the notes after them.", "values": {"net_doping_per_cm3": [1e+18, 1e+19, 1e+20, 1e+21], "seebeck_coefficient_microvolt_per_K": {"300 K": [-629, -431, -233, -55], "600 K": [-686, -488, -289, -96], "900 K": [-717, -518, -320, -122]}, "seebeck_coefficient_with_scattering_by_density_of_states_microvolt_per_K": {"300 K": [-618, -419, -222, -42], "600 K": [-670, -471, -272, -72], "900 K": [-696, -498, -299, -96]}, "seebeck_coefficient_by_axis_microvolt_per_K": {"a": {"300 K": [-633, -434, -237, -68], "600 K": [-700, -501, -304, -115], "900 K": [-735, -536, -338, -142]}, "c": {"300 K": [-627, -429, -230, -44], "600 K": [-676, -478, -278, -78], "900 K": [-702, -503, -304, -102]}}, "conductivity_over_relaxation_time_1e18_per_ohm_m_s": {"300 K": [0.027, 0.27, 2.7, 23], "600 K": [0.024, 0.24, 2.4, 20], "900 K": [0.02, 0.2, 2.0, 17]}, "conductivity_over_relaxation_time_by_axis_1e18_per_ohm_m_s": {"a": {"300 K": [0.016, 0.16, 1.6, 15], "600 K": [0.015, 0.15, 1.5, 14], "900 K": [0.014, 0.14, 1.4, 13]}, "c": {"300 K": [0.049, 0.48, 4.8, 38], "600 K": [0.041, 0.41, 4.0, 32], "900 K": [0.033, 0.33, 3.2, 25]}}, "fermi_level_above_the_conduction_band_bottom_eV": {"300 K": [-0.14, -0.08, -0.01, 0.12], "600 K": [-0.31, -0.19, -0.07, 0.1], "900 K": [-0.51, -0.33, -0.15, 0.08]}, "conductivity_mass_in_electron_masses": {"300 K": [1.0, 1.0, 1.1, 1.2], "600 K": [1.2, 1.2, 1.2, 1.4], "900 K": [1.4, 1.4, 1.4, 1.7]}, "seebeck_mass_in_electron_masses": {"300 K": [2.9, 2.9, 2.7, 1.8], "600 K": [2.2, 2.2, 2.2, 1.7], "900 K": [1.9, 1.9, 1.8, 1.5]}, "highest_power_factor_over_relaxation_time_1e10_W_per_m_K2_s": {"300 K": 16, "600 K": 26, "900 K": 31}, "doping_at_that_power_factor_per_cm3": {"300 K": 2e+20, "600 K": 4e+20, "900 K": 5e+20}, "seebeck_coefficient_at_that_power_factor_microvolt_per_K": {"300 K": -174, "600 K": -181, "900 K": -188}, "gap_of_these_bands_eV": 3.35}, "structure": {"cell": {"a": 10.501, "c": 9.341}, "sites": [["Bi", "18f", 0.046, 0.236, 0.6573], ["Te", "3a", 0, 0, 0], ["O", "18f", 0.0413, 0.1704, 0.8846], ["O", "18f", 0.0386, 0.1999, 0.3895]], "relaxed_in": "r²SCAN", "starting_structure": "a calculated one from the Open Quantum Materials Database"}, "ground_state": {"method": "r²SCAN", "program": "dft", "energy_above_hull_meV_per_atom": 12, "magnetic_order": "none"}, "notes_on_the_results": {"notes": ["The bands are r²SCAN's, corrected by a fit to HSE06's own levels at 36 k-points. Near the edges the fit misses a point that is left out of it by about 6 meV, on average.", "The bands have a gap of 3.35 eV, against a gap of 2.69 eV in r²SCAN with spin–orbit coupling.", "Within 0.3 eV of their bottom, the conduction bands have minima at a point near k = (0.7, −0.55, 0.45) (one valley). Here k is in the reciprocal axes of the conventional cell. Valleys with a barrier of under 15 meV between them count as one.", "The remaining notes are on the crystal's structure and ground state.", "Without spin–orbit coupling, a wide gap in r²SCAN of an oxide of Bi is typically within about 10% of the measured edge of absorption."], "on_the_method": {"known_error": "In our only tests with gaps over 1 eV in r²SCAN, on three oxides and TiCoSb, whose gaps reach 2.2 eV, it fell short of all 14 measured coefficients, typically by a third."}}, "run_times": {"this_property": ["r²SCAN+SOC single point with band energies, 7 runs (19 atoms, 54 k-points): from 16 s (bands at 6 k-points) to 45 s (bands at 59 k-points) on 16 vCPUs (AMD EPYC), summing to 3.6 min.", "Gaussian-process model of a hybrid's correction to the bands, 3 runs: 1 to 2 s each on 4 vCPUs (AMD EPYC), summing to 5 s.", "HSE06+SOC single point with band energies, 5 runs (19 atoms, 3×3×3 k-mesh, bands at 6 k-points, light settings): 92 s to 2.0 min each on 32 vCPUs (AMD EPYC), summing to 8.9 min.", "BoltzTraP2, band interpolation and Boltzmann transport (19 atoms, 11 bands, 217 irreducible k-points): 4 s on 4 vCPUs (AMD EPYC).", "BoltzTraP2, band interpolation and search for valleys (19 atoms, 11 bands, 217 irreducible k-points): 2 s on 4 vCPUs (AMD EPYC).", "Together these used 5.7 vCPU-hours."]}}